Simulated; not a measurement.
{"step": "TiF4* + SiCl3* → TiF3* + SiCl3F*", "face": "C54-TiSi₂(111)", "about": "Part of a network of reactions for the thermal atomic layer deposition of TiSi2 on itself. The slab was cut from the crystal at rev-vdW-DF2's lattice (a = 4.805, b = 8.267, c = 8.541 Å), and is 6.9 Å thick, with its lowest 42% of atoms held and Si outermost. In rev-vdW-DF2 it had the lowest surface energy of 26 endings of 9 low-index faces that aren't polar, each in its smallest cell, at chemical potentials midway between those of the film's equilibria with its two neighbouring solids. In rev-vdW-DF2's tests of this slab with Cl, CO and an adatom, a finer k-mesh than the energies' moved an energy of adsorption by up to 0.01 eV (1.1%), a wider cell (where the site was the same) by 0.006 eV (0.5%), and more held layers by 0.04 eV (3.5%), where the percentages are of those energies' mean size. The film is taken to be this form of the crystal, though it may grow in another, or be amorphous.", "method": "Plane-wave PAW DFT in our DFT code. rev-vdW-DF2 made the structures and vibrations, from starts that learned potentials proposed, and r²SCAN+rVV10, optB88-vdW and RPBE are single points on those structures. optB88-vdW is close kin to rev-vdW-DF2, so their agreement shows little, and RPBE has no dispersion, so it binds large fragments too weakly. A star marks what is adsorbed. Each fragment is alone in its cell on a clean face, where a film that grows is crowded and rough. Energies are electronic, with no zero-point energy unless they say so. The slab is Ti24Si48, with its lowest 30 atoms held, in a cell of 1.36 nm² by 25 Å, with a dipole correction. Its k-mesh is 2×2 shifted for structures and 3×3 for energies, which are extrapolated from a Gaussian smearing of 0.2 eV. Each energy had a search for lower electronic states. rev-vdW-DF2's also tested for a magnet, and the other methods have spin only where it found one. Wavenumbers are with the slab held still, so by the reduced mass the stretch of a bond to one of its atoms is too low, by up to about half where that atom is much the lighter. Reactants and products are each at their lowest found, and apart, from runs that aren't among those timed here. For a metal complex that any cycle doses, a whole silane, H2, O2, O3 and N2O, that is only among the forms in which it lands from the gas. Atoms count as bonded within 1.22 times the sum of their covalent radii plus 0.1 Å, and hollows of different stacking aren't told apart.", "search": "The learned potential PET-MAD began 18 scans and 40 guesses with the bonds half made, and refined the lowest, which it also tried at 24 other places. Another learned potential climbed from 32 copies of the lowest tops. DFT tried 3 of the lowest paths, and a lower one may exist. Moves between sites and conformers are taken to be faster than the step. One calculator jumped between all these structures, which is the likely cause of any warning on its trajectory's energy.", "known_errors": ["Against 15 barriers of small molecules on Ru, Rh, Ir and NiAl, derived from measurements (three are those of functionals that match molecular beams, one of them RPBE), the mean absolute error was 0.41 eV (46% of the mean size) in rev-vdW-DF2, 0.50 (55%) in r²SCAN+rVV10, 0.35 (39%) in optB88-vdW and 0.16 (18%) in RPBE. On average rev-vdW-DF2 put the 7 from the gas 0.56 eV (77%) too low, the 5 splittings on the surface 0.29 eV (31%) too low and the 3 recombinations 0.28 eV (22%) too high. In rev-vdW-DF2, 29 differences between them of over 0.2 eV (0.87 on average) were 58% off, and 86% had the right sign. So rev-vdW-DF2 missed our pass mark (0.2 eV and 25%, with differences under 50% off and 85% right in sign). RPBE met it. Trends between faces are barely tested. No measured case had a halogen, a precursor or a large ligand, or was on Mo or a silicide.", "In all 26 whole reactions that were checked against tabulated enthalpies (of metal halides, carbonyls and RuO₄), all four methods put the way from the gaseous precursor to the film too far uphill, by a mean 1.6 to 1.9 eV a molecule (47% to 57% of the mean size). Their spread doesn't show this error, and how it's shared among the steps is unknown.", "A random 162 steps were searched again on PET-MAD alone, about three times as hard and from another seed. In rev-vdW-DF2 its top was over 0.1 eV lower (about 14% of a typical barrier) in 24, and that much higher in 11. Only 10 of the lower ones were converged saddles that lead to the products, and those were at most 0.5 eV lower.", "As a test of the program alone, VASP made r²SCAN+rVV10 single points on the same structures for 1099 steps of smaller fragments without spin. Its barriers differed from our DFT code's by a mean 0.004 eV (0.6% of their mean size), and by at most 0.03."], "outcome": "The top is a saddle that was converged on DFT's forces, with a negative curvature along its mode. DFT relaxations from its two sides gave the structures before and after it. Those could stop at 0.05 eV/Å, so either may be a shelf and no true minimum.", "reaction_energy_eV": {"rev-vdW-DF2": 0.2, "r²SCAN+rVV10": -0.01, "optB88-vdW": 0.14, "RPBE": 0.17, "range": "0.21 eV, 162% of their mean size (0.21 eV without RPBE)", "signs": "too near zero to tell"}, "in_rev-vdW-DF2": {"apart": {"TiF4*": "no bond to the slab", "SiCl3*": "Si to 1 Si and 1 Ti", "TiF3*": "Ti to 2 Si and 1 Ti", "SiCl3F*": "no bond to the slab"}, "along_the_path": {"before": {"eV_against_the_top_on_the_structures_mesh": -0.99, "parting_Ti1–F2_Å": 1.78, "forming_F2–Si7_Å": 4.05, "bonded": "Ti to 1 Si; F to 1 Ti; Si to 1 Si"}, "top": {"eV_against_the_top_on_the_structures_mesh": 0.0, "parting_Ti1–F2_Å": 1.94, "forming_F2–Si7_Å": 2.16, "bonded": "Ti to 1 Si; F to 1 Ti; F to 1 Si; Cl to 1 Ti; Si to 1 Si"}, "after": {"eV_against_the_top_on_the_structures_mesh": -1.0, "parting_Ti1–F2_Å": 3.84, "forming_F2–Si7_Å": 1.61, "bonded": "Ti to 1 Si; Cl to 1 Si and 1 Ti; Si to 1 Si"}}, "at_the_top": {"bonds_to_the_slab_Å": {"Ti1–Si(s)": [2.61], "F3–Ti(s)": [2.33], "F5–Si(s)": [1.8], "Cl6–Ti(s)": [2.81], "Si7–Si(s)": [2.4]}, "own_bonds_Å": {"Ti1–F2": 1.94, "Ti1–F3": 1.86, "Ti1–F4": 1.77, "Ti1–F5": 2.15, "F2–Si7": 2.16, "Cl6–Si7": 2.28, "Si7–Cl8": 2.06, "Ti1–Cl9": 2.56, "Si7–Cl9": 2.22}, "bader_charge_e": -1.2, "bader_charges_e": {"Ti1": 2.04, "F2": -0.74, "F3": -0.71, "F4": -0.58, "F5": -0.84, "Cl6": -0.69, "Si7": 1.69, "Cl8": -0.7, "Cl9": -0.67}, "work_function_eV": {"clean": 4.68, "with_it": 5.17}, "d_band_centre_of_the_bonded_atoms_when_clean_eV": 1.13, "moment_of_the_cell_μB": 0.24, "largest_move_of_a_slab_atom_Å": 0.52}}, "notes": ["TiF4* is taken as it lands from the gas, with no full bond from its Ti to the slab. A form with one may be much lower, and may be the one in which it lands on another face.", "SiCl3F* is taken as it lands from the gas, with no full bond from its Si to the slab. A form with one may be much lower, and may be the one in which it lands on another face.", "Past the top further bonds part, to give TiF3* + SiCl2F* + Cl*, so the path doesn't end at the equation's products, and any backward rate follows only from detailed balance."], "run_times": ["a search for a fragment's poses with the learned potential PET-MAD (77 atoms): 399 s on 16 vCPUs (AMD EPYC).", "a search for a step's saddles with the learned potential PET-MAD (81 atoms): 2,176 s on 16 vCPUs (AMD EPYC).", "rev-vdW-DF2 search for a saddle and its ends in our DFT code, with the learned potential PET-MAD choosing the steps, 2 runs (81 atoms): 1,583 to 3,589 s each on 16 vCPUs (AMD EPYC).", "rev-vdW-DF2 relaxation of a slab in our DFT code (72 atoms): 25 s on 16 vCPUs (AMD EPYC).", "rev-vdW-DF2 single point on a slab in our DFT code, with a search for lower electronic states, 3 runs (72 to 81 atoms): 14 to 365 s each on 16 vCPUs (AMD EPYC).", "r²SCAN+rVV10 single point on a slab in our DFT code, with a search for lower electronic states, 2 runs (72 to 81 atoms): 85 to 470 s each on 16 vCPUs (AMD EPYC).", "optB88-vdW single point on a slab in our DFT code, with a search for lower electronic states, 2 runs (72 to 81 atoms): 27 to 289 s each on 16 vCPUs (AMD EPYC).", "RPBE single point on a slab in our DFT code, with a search for lower electronic states, 2 runs (72 to 81 atoms): 19 to 266 s each on 16 vCPUs (AMD EPYC).", "searches for saddles and their ends with a learned potential, and not DFT (81 atoms): 21 s on one shared H100.", "rev-vdW-DF2 force constants of an adsorbate by finite differences in our DFT code, 2 runs (81 atoms): 554 to 763 s each on 16 vCPUs (AMD EPYC)."]}